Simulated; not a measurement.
{"formula": "FeRhPt2", "space_group": "P4/mmm", "property": "orbital make-up of the electronic states", "method": {"name": "r²SCAN, with Löwdin's projections of the states", "program": "our DFT code", "known_error": "In our tests on 61 crystals, our DFT code and VASP agreed within 0.05 eV on a centre and 1 point on a share nine times in ten, but another choice of orbitals often changes a share by 10 to 60% of itself, and typically moves a centre by 0.1 eV, or by 0.3 for an early metal's d and 0.7 for a metal's p."}, "notes": ["Our DFT code projects the states on free atoms' orbitals, made orthogonal by Löwdin's method, and our own script averages over energy, so counts and shares are approximate.", "A shell's centre is the mean energy of the middle 80% of its filled states, over all its element's atoms, and its marks are the means around their 10% and 90% points. Its count includes its share of the bonds, so a formally empty shell has one too.", "Energies are from the Fermi level, and states are counted down to −12 eV. A shell may have gaps between its marks, so its centre is a mean and needn't be a level. Weight in a distant band can pull a mark far out, and the centre too.", "Densities of states are of both spins, and are converged to about 5%, except beside narrow peaks and in dips. Those at the Fermi level are averaged over about 0.1 eV, so beside a steep edge they take in its tail.", "The rest of the states lies in shells that aren't named, such as most elements' outer s, or in no orbital, as between the atoms. Most metals' empty p shells aren't projected on, so their neighbours' counts and shares take in part of that weight.", "These states are calculated without spin–orbit coupling, which would split Pt 5d.", "The remaining notes are on the crystal's structure and ground state.", "r²SCAN puts the magnetic metals Cr, Fe and Co too low in energy beside many of their compounds, so one that has been made can seem unstable, most of all where that element is among its competing phases.", "The magnetic orders were compared without spin–orbit coupling, which is strong on Rh, and can change which is lowest.", "r²SCAN can give a metal moments that are too large, or that the real one lacks, and can choose the wrong order."], "structure": {"cell": {"a": 2.714, "c": 7.777}, "sites": [["Fe", "1a", 0, 0, 0], ["Rh", "1b", 0, 0, 0.5], ["Pt", "2h", 0.5, 0.5, 0.2404]], "relaxed_in": "r²SCAN", "starting_structure": "a calculated one from the Alexandria database"}, "values": {"filled_shells": {"Fe 3d": {"electrons_per_atom": 6.5, "centre_eV": -3.4, "lower_mark_eV": -5.7, "upper_mark_eV": -0.8}, "Rh 4d": {"electrons_per_atom": 8.2, "centre_eV": -2.69, "lower_mark_eV": -5.5, "upper_mark_eV": -0.5}, "Pt 5d": {"electrons_per_atom": 9.0, "centre_eV": -3.7, "lower_mark_eV": -6.0, "upper_mark_eV": -1.1}}, "states_at_the_fermi_level_per_eV_per_atom": 0.66, "mean_states_per_eV_per_atom_in_ranges_from_the_fermi_level": {"−1.5 to 0 eV": 1.11, "−0.3 to 0 eV": 0.79, "0 to 0.3 eV": 0.75, "0 to 1.5 eV": 0.78}, "shares_at_the_fermi_level_percent": {"Rh 4d": 39, "Pt 5d": 28, "Fe 3d": 21, "the rest": 11}, "states_at_the_fermi_level_per_eV_per_atom_of_its_element": {"Fe 3d": 0.56, "Rh 4d": 1.04, "Pt 5d": 0.38}}, "ground_state": {"method": "r²SCAN", "program": "our DFT code", "energy_above_hull_meV_per_atom": 74, "magnetic_order": "ferromagnetic"}, "notes_on_the_results": {"notes": ["Within 1.5 eV of the Fermi level the density of states, per eV and atom and averaged over about 0.1 eV, is highest (1.37) at −0.45 eV. Within 1.5 eV of the Fermi level it is lowest (0.63) at +0.75 eV.", "The remaining notes are on the crystal's structure and ground state.", "The crystal lies 74 meV per atom above another structure of this formula, one from OQMD in space group P4/mmm too but with its atoms arranged differently."]}, "run_times": {"this_property": ["Our DFT code, r²SCAN single point with density of states (4 atoms, 845 k-points, 5,184-point k-mesh for the density of states, spin-polarised): 82 s on 4 vCPUs (Intel Xeon)."]}}